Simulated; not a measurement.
{"formula": "C14H15Cl2N3Zn", "space_group": "P-1", "property": "refractive index and optical absorption", "method": {"name": "r²SCAN+rVV10 by independent particles, moved to HSE06's gap, without excitons, local fields, phonons or spin–orbit coupling", "program": "dft", "known_error": "In our tests on three crystals of molecules or rare-gas atoms the refractive index was 6 to 9% too high, partly because their relaxed cells are denser than the measured ones."}, "notes": ["Local fields, which are strong in a molecule or a molecular ion, would lower the index most along its bonds, and can halve the birefringence.", "The onsets rest on HSE06's gap, which is too narrow in such crystals, and leave out excitons, which lower a real edge and so take back much of that error, or reverse it. In our two tests, that gap lay 0.3 and 0.4 eV above the measured edge of absorption.", "Coordinates of k are in the reciprocal axes of the conventional cell."], "caution": "The crystal's structure or ground state is in some doubt; see the notes after the results.", "structure": {"cell": {"a": 6.877, "b": 7.239, "c": 15.157, "alpha": 93.06, "beta": 95.06, "gamma": 95.75}, "sites": [["N", "2i", 0.0067, 0.2324, 0.284], ["N", "2i", 0.1469, 0.2149, 0.4545], ["N", "2i", 0.1907, 0.7317, 0.0791], ["H", "2i", 0.0399, 0.1487, 0.8648], ["H", "2i", 0.0652, 0.3967, 0.8721], ["H", "2i", 0.1107, 0.7309, 0.2074], ["H", "2i", 0.1689, 0.2441, 0.0011], ["H", "2i", 0.1726, 0.6939, 0.3549], ["H", "2i", 0.1759, 0.2245, 0.6761], ["H", "2i", 0.2474, 0.2282, 0.1609], ["H", "2i", 0.2597, 0.7049, 0.6705], ["H", "2i", 0.3057, 0.6742, 0.5111], ["H", "2i", 0.3628, 0.7705, 0.7984], ["H", "2i", 0.3697, 0.1719, 0.5494], ["H", "2i", 0.3887, 0.6584, 0.1799], ["H", "2i", 0.4438, 0.7564, 0.9563], ["H", "2i", 0.4317, 0.5754, 0.0721], ["H", "2i", 0.495, 0.8141, 0.1076], ["Zn", "2i", 0.2837, 0.2124, 0.3412], ["C", "2i", 0.0404, 0.7451, 0.563], ["C", "2i", 0.0398, 0.7284, 0.1403], ["C", "2i", 0.0497, 0.7654, 0.8063], ["C", "2i", 0.052, 0.2427, 0.0445], ["C", "2i", 0.0816, 0.721, 0.4078], ["C", "2i", 0.0962, 0.2336, 0.1345], ["C", "2i", 0.1105, 0.7385, 0.6554], ["C", "2i", 0.1092, 0.2345, 0.6093], ["C", "2i", 0.1439, 0.7474, 0.9913], ["C", "2i", 0.1581, 0.7107, 0.4951], ["C", "2i", 0.2195, 0.2048, 0.5382], ["C", "2i", 0.2453, 0.7628, 0.8415], ["C", "2i", 0.2913, 0.7547, 0.9313], ["C", "2i", 0.3871, 0.6932, 0.111], ["Cl", "2i", 0.4448, 0.9767, 0.3065], ["Cl", "2i", 0.4591, 0.4853, 0.3327]], "relaxed_in": "r²SCAN+rVV10", "starting_structure": "a measured one from the Crystallography Open Database"}, "values": {"refractive_index_at_long_wavelengths": 1.97, "electronic_permittivity": 4.05, "refractive_index_at_589_nm": 2.95, "refractive_index_at_589_nm_by_polarisation": {"nearly perpendicular to the ac plane": 1.62, "at 8° from a": 1.87, "nearly perpendicular to the ab plane": 5.35}, "birefringence_at_long_wavelengths": 0.955, "birefringence_at_589_nm": 3.734, "abbe_number": null, "onset_of_direct_absorption_at_1_per_μm_eV": 1.97, "onset_above_band_gap_eV": 0.0, "onset_of_direct_absorption_at_10_per_μm_eV": 2.07, "direct_absorption_at_589_nm_per_μm": 13, "efficiency_of_an_ideal_solar_cell_0.5_μm_thick_by_direct_absorption_percent": 17.4}, "ground_state": {"method": "r²SCAN+rVV10", "program": "dft", "energy_above_hull_meV_per_atom": 188, "magnetic_order": "none"}, "notes_on_the_results": {"notes": ["Every transition is moved up by 0.54 eV, which makes the least direct gap 1.97 eV, as in HSE06. That is also its band gap.", "The transition across r²SCAN+rVV10's least direct gap, at the zone-boundary point k = (0.5, 0, −0.5), is weak: its Kane energy 2|p|²/m is 0.99 eV, as a mean over polarisations. No transition at that point up to 3.0 eV higher has a mean Kane energy of 1 eV.", "Some polarisation reaches 1 per μm at 1.97 eV, but from 2.60 to 3.11 eV none does, and only at 3.77 eV do they all. The first polarisation lies nearly perpendicular to the ab plane and the last at 16° from b, 67° apart. In between, the strongest absorption falls back to 0.00 per μm, at 2.68 eV.", "Up to 9 eV, the mean ε₂, smoothed by 0.1 eV, has 6 peaks, of which the lowest in energy and the most prominent are 7.7 at 2.2 eV, 1.9 at 4.1 eV, 2.1 at 6.6 eV and 1.6 at 7.5 eV.", "Light of 589 nm lies above the direct gap, so the index there is the real part of a complex one, which we haven't tested and which can change fast with the wavelength. The mean index doesn't rise from 656 nm to 486, where it is 2.48 and 1.35, so it has no Abbe number.", "The mean indices, the absorption, its onsets and the efficiency are from n and k averaged over the three principal polarisations, whose permittivities are the eigenvalues of the complex tensor. The electronic permittivity is the mean of those eigenvalues in the static limit, and so needn't be the mean index squared. At 589 nm the three polarisations have indices of 1.62, 1.88 and 5.35, and coefficients 4πk/λ of 0.19, 0.21 and 37 per μm. The onsets that are given for single polarisations are for linear ones, which needn't be these. Where the polarisations differ much, a real film or powder can be far from their mean, depending on its grains' size and orientation.", "Sunlight (AM1.5G) offers 15.3 mA/cm² above the band gap of 1.97 eV, of which a film 500 nm thick on a mirror, with no reflection at its front, absorbs 11.4. With only the radiative loss of a perfect absorber with that gap, a film's efficiency would be 17.4%.", "At photon energies where a polarisation has a negative ε₁ and an ε₂ under 0.05, it reflects light and hardly absorbs it, so its k counts as zero in the absorption, the onsets and the efficiency. That holds for a uniform film, and for these smeared lines, which have no far tails. Lines with tails could absorb much of that light, and so could a film of very fine grains, unless all three ε₁ are negative. Counting that k would raise the efficiency from 17.4 to 22.8%.", "The remaining notes are on the crystal's structure and ground state.", "In our tests on crystals of molecules, so narrow a gap in r²SCAN+rVV10 was typically 25 to 40% narrower than HSE06's, which may itself be too narrow."]}, "run_times": {"this_property": ["HSE06 single point with band energies (70 atoms, 12 k-points, bands at 6 k-points): 51 s on 32 vCPUs (Intel Xeon).", "r²SCAN+rVV10 single point with independent-particle optics (70 atoms, 24 k-points, 288 bands, k·p interpolation between the k-points): 71 s on 16 vCPUs (Intel Xeon).", "r²SCAN+rVV10 single point with independent-particle optics (70 atoms, 24 k-points, 1 k-point for the optics, 85 empty bands): 63 s on 16 vCPUs (Intel Xeon).", "Together these used 63 vCPU-minutes."]}}